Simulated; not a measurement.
{"formula": "TaNb12Al3", "space_group": "Pmmm", "property": "plasma frequency and Fermi velocity", "method": {"name": "r²SCAN", "program": "The DFT code and BoltzTraP2 26.3.1", "known_error": "In our tests on 28 metals, its plasma frequencies missed the measured ones by 13% in the median and were mostly too high, most of all in the magnets Fe and FeSn, at 1.7 and 2.6 times the measured."}, "notes": ["BoltzTraP2 interpolated the bands from 2268 irreducible k-points. The sums over the Fermi surface are at 300 K, without spin–orbit coupling. The plasma frequency is Drude's, unscreened. All electrons are taken to have one mean free path λ, which isn't calculated. Correlations that make electrons heavier are left out."], "values": {"plasma_frequency_eV": 2.95, "rms_fermi_velocity_1e5_m_per_s": 2.33, "resistivity_times_mean_free_path_1e-16_ohm_m2": 14.4, "lowest_plasma_frequency_eV": 2.86, "highest_plasma_frequency_eV": 3.08, "resistivity_times_mean_free_path_along_best_axis_1e-16_ohm_m2": 13.3, "resistivity_times_mean_free_path_along_worst_axis_1e-16_ohm_m2": 15.2}, "structure": {"cell": {"a": 5.185, "b": 5.245, "c": 10.383}, "sites": [["Ta", "1a", 0, 0, 0], ["Nb", "2k", 0.2485, 0.5, 0], ["Nb", "2l", 0.2408, 0.5, 0.5], ["Nb", "2s", 0.5, 0, 0.1268], ["Nb", "2s", 0.5, 0, 0.3766], ["Nb", "4u", 0, 0.2465, 0.2524], ["Al", "1c", 0, 0, 0.5], ["Al", "2t", 0.5, 0.5, 0.2513]], "relaxed_in": "r²SCAN", "starting_structure": "a calculated one from the Alexandria database"}, "ground_state": {"method": "r²SCAN", "program": "dft", "energy_above_hull_meV_per_atom": 7, "magnetic_order": "none"}, "notes_on_the_results": {"notes": ["The plasma frequency is 3.08 eV along a, 2.91 along c and 2.86 along b, with a root mean square of 2.95. On their own k-mesh, these sums have 1.09 states per eV and atom at the Fermi level.", "The resistivity times λ is 13.3 × 10⁻¹⁶ Ω m² along a, 14.8 along c and 15.2 along b, with a harmonic mean of 14.4."]}, "run_times": {"this_property": ["r²SCAN single point with band energies, 11 runs (16 atoms, 180 k-points): from 15 s (bands at 64 k-points) to 49 s (bands at 756 k-points) on 16 vCPUs (AMD EPYC), summing to 5.5 min.", "BoltzTraP2, band interpolation and Boltzmann transport, 5 runs (16 atoms): from 3 s (12 bands, 64 irreducible k-points) to 33 s (13 bands, 2,268 irreducible k-points) on 4 vCPUs (AMD EPYC), summing to 50 s.", "Together these used 92 vCPU-minutes."]}}